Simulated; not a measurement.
{"formula": "PbTi(PO4)2", "space_group": "C2/c", "property": "dielectric response", "method": {"name": "r²SCAN perturbation theory, at 0 K", "program": "dft", "known_error": "In our tests of r²SCAN on salts of Pb or Bi, without spin–orbit coupling, no electronic permittivity under 10 was compared with a measurement."}, "notes": ["The indices and the reflectance, at normal incidence, hold well below the gap and above the vibrations, and the polarisability is by Clausius and Mossotti's relation. A single permittivity is a mean over directions, and the single index and the reflectance follow from the mean electronic permittivity. The principal indices are listed lowest first, and the birefringence is their spread.", "Tensors have x along a and y in the plane of a and b, and a Born tensor is that of the atom at its site's listed position, with a row for each direction of the field. An element's sites are numbered in the structure's order.", "The listed frequencies are harmonic, at Γ and transverse, with each degenerate set given once, and a negative one is imaginary. Stability away from Γ wasn't calculated.", "The remaining notes are on the crystal's structure and ground state.", "In a wide-gap oxide of Ti, V, Nb, Ta, Mo or W, the gap in r²SCAN is typically 0 to 15% below the measured edge of absorption, by our tests."], "caution": "Some of these results are doubtful; see the notes after them.", "structure": {"cell": {"a": 16.72, "b": 5.18, "c": 8.249, "beta": 116.22}, "sites": [["Pb", "4e", 0, 0.662, 0.25], ["Ti", "4c", 0.25, 0.25, 0], ["P", "8f", 0.1441, 0.2374, 0.2585], ["O", "8f", 0.0505, 0.2923, 0.1137], ["O", "8f", 0.1478, 0.0247, 0.8511], ["O", "8f", 0.169, 0.4551, 0.4025], ["O", "8f", 0.2142, 0.2313, 0.1865]], "relaxed_in": "r²SCAN", "starting_structure": "a calculated one from the Materials Project"}, "values": {"static_permittivity": null, "electronic_permittivity": 3.78, "ionic_permittivity": null, "refractive_index": 1.94, "principal_refractive_indices": [1.92, 1.926, 1.986], "birefringence": 0.066, "reflectance_below_the_gap": 0.103, "electronic_polarisability_Å3_per_formula_unit": 18.4, "static_permittivity_tensor": null, "electronic_permittivity_tensor": [[3.89, 0, -0.1], [0, 3.69, 0], [-0.1, 0, 3.77]], "born_charges_e": [{"site": "Pb", "mean": 3.32, "tensor": [[3.89, 0, 0.29], [0, 2.82, 0], [0.1, 0, 3.24]]}, {"site": "Ti", "mean": 5.73, "tensor": [[5.46, -0.12, -1.33], [-0.1, 5.51, 0.41], [0.43, -0.66, 6.22]]}, {"site": "P", "mean": 4.44, "tensor": [[4.27, -0.16, 0.13], [-0.26, 4.97, -0.15], [-1.06, -0.3, 4.09]]}, {"site": "O1", "mean": -2.01, "tensor": [[-2.07, 0.67, -0.46], [0.54, -1.67, 0.07], [-0.05, 0, -2.28]]}, {"site": "O2", "mean": -2.35, "tensor": [[-1.88, 0.13, -0.47], [-0.12, -3.23, -1.22], [-0.5, -1.12, -1.94]]}, {"site": "O3", "mean": -2.33, "tensor": [[-1.79, -0.19, -0.35], [-0.44, -3.07, -1.22], [-0.6, -1.25, -2.12]]}, {"site": "O4", "mean": -2.28, "tensor": [[-3.21, -0.04, 1.67], [0.08, -1.15, 0], [1.94, 0.12, -2.48]]}], "infrared_active_frequencies_cm-1": [-13, 76, 81, 104, 113, 143, 160, 183, 191, 236, 236, 252, 284, 287, 293, 299, 362, 389, 407, 431, 459, 474, 516, 526, 580, 586, 637, 681, 928, 929, 954, 979, 1010, 1019, 1061, 1067], "permittivity_that_each_adds": null, "other_optical_frequencies_cm-1": [55, 58, 75, 105, 131, 141, 160, 185, 209, 239, 242, 271, 276, 310, 353, 394, 396, 427, 452, 534, 543, 561, 577, 617, 630, 949, 952, 969, 1001, 1036, 1078, 1161, 1164], "highest_polar_longitudinal_frequency_cm-1": 1166}, "ground_state": {"method": "r²SCAN", "program": "dft", "energy_above_hull_meV_per_atom": 0, "magnetic_order": "none"}, "notes_on_the_results": {"notes": ["The static permittivity is too unsure to count as a result. A polar vibration, at 13i cm⁻¹, is too near zero to tell whether the crystal would distort, since for such a vibration a real frequency under 21 cm⁻¹ can't be told from an imaginary one. From the electrons and the real vibrations alone, the static permittivity would be 13.4 along b, and from 13.2 to 23.5 in the plane of a and c, with a mean of 16.7. That leaves out a polar vibration that came out imaginary or at zero, so a real crystal's value may be far higher for a field along that vibration's dipole.", "The lowest optical vibration's kinetic energy is 52% Pb, 26% O and 12% P, and the highest one's 71% O and 29% P.", "The structure's symmetry forbids piezoelectricity."]}, "run_times": {"this_property": ["r²SCAN DFPT Γ-point phonons, permittivity and Born charges with their ground state (24 atoms, 36 k-points, further k-points of its own for the field's response): 59 s on 16 vCPUs (AMD EPYC)."]}}